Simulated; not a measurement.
{"formula": "Co2Ga3", "space_group": "P-3m1", "property": "electron–phonon coupling and superconductivity", "method": {"name": "An attempt at harmonic phonons and their coupling to the electrons by linear response in r²SCAN, without spin–orbit coupling, and then at the isotropic Eliashberg equations, with an assumed μ* of 0.13, the conventional value (arXiv:cond-mat/9604124), which we take at the phonons' root mean square energy", "program": "dft", "known_error": "In our tests on 39 superconductors it gave 0.3 to 5.5 times the measured transition temperature, and typically 1.3 times, on 20 its λ was typically 1.5 times the value inferred from experiment, and a few metals that hardly superconduct, or don't, got transitions of up to 12 K."}, "notes": ["With an eighth of the points on the mesh for the Fermi surface, λ comes out within 1%. The full mesh's density of states is within 3% of the converged one. The phonons' own mesh wasn't refined. At q = (0.5, 0, 0) and q = (0.5, 0, 0.5) in the reciprocal axes of the cell that is given, where a distortion would double the primitive cell, the phonons are merely interpolated, so an instability there could be missed.", "The remaining notes are on the crystal's structure and ground state.", "r²SCAN puts the magnetic metals Cr, Fe and Co too low in energy beside many of their compounds, so one that has been made can seem unstable, most of all where that element is among its competing phases.", "r²SCAN can give a metal moments that are too large, or that the real one lacks, and can choose the wrong order."], "caution": "Some of these results are doubtful; see the notes after them.", "values": {"electron_phonon_coupling_lambda": null, "superconducting_temperature_K": null}, "structure": {"cell": {"a": 4.003, "c": 4.856}, "sites": [["Co", "2d", "1/3", "2/3", 0.1361], ["Ga", "1a", 0, 0, 0], ["Ga", "2d", "1/3", "2/3", 0.6363]], "relaxed_in": "r²SCAN", "starting_structure": "a calculated one from the Alexandria database"}, "ground_state": {"method": "r²SCAN", "program": "dft", "energy_above_hull_meV_per_atom": 33, "magnetic_order": "ferromagnetic", "kind_of_order_is_decided_in_this_method": false}, "notes_on_the_results": {"notes": ["No value is given. The ground state has moments, which a run in PBEsol didn't keep, and this calculation is of the crystal without them.", "The run's numbers follow all the same. They may be far off.", "The DFT code relaxed the crystal again in r²SCAN, where its volume is 0.9% smaller. Linear response gave its harmonic phonons and their coupling to the electrons, on a mesh that stands for a supercell 12 Å wide. The electrons' smearing of 0.4 eV, with which the phonons were calculated, can hide a weak charge-density wave. For the sums over the Fermi surface, the phonons and their coupling were interpolated onto a much denser mesh.", "Coupling: λ = 0.34, with 1.06 states per eV per atom at r²SCAN's Fermi level. The density of states is averaged over much less than 0.1 eV, and a mean over that range differs from it. The phonons that couple have a logarithmic mean of 18.9 meV and a root mean square of 21.5 meV, so λ⟨ω²⟩ = 158 meV². That product goes inversely as the mass of the atoms that move, so it weighs light atoms most, and compares the strength of scattering only between crystals of like masses. The highest phonon is 37.4 meV.", "Phonons under 19.6 meV give half of λ. By wavevector, the 45% of the zone that couples most strongly gives half. The three lowest of the 15 branches give 25%. By the atoms that move, Co gives 0.13 and Ga gives 0.21.", "Transition: the isotropic Eliashberg equations give none down to 0.1 K with an assumed repulsion of μ* = 0.13, and 0.30 K with 0.10. The anisotropic equations, which let the gap vary over the Fermi surface as it can in a clean crystal, and follow the density of states away from the Fermi level, give 0.21 K.", "The coupling makes the electrons 1 + λ = 1.34 times as heavy, and with that their heat capacity over the temperature is γ = 16.83 mJ/(mol K²) per formula unit. The bands alone give a plasma energy of E = 4.8 eV and a Fermi speed of v = 0.33 × 10⁶ m/s, in the mean over directions. With no isotropic transition, no gap, penetration depth or coherence length is given.", "The Fermi level lies on a narrow peak, where the density of states is 38% above its mean over about 0.2 eV either way. The smeared phonons don't feel that peak, and scattering would wash it out, so λ may be too high.", "The remaining notes are on the crystal's structure and ground state.", "The magnetic order is undecided, since the lowest states are too close to rank with confidence."]}, "run_times": {"this_property": ["r²SCAN single point, 2 runs (5 atoms): 4 s (144 k-points) and 12 s (1,470 k-points) on 4 vCPUs (Intel Xeon 6975P-C).", "r²SCAN relaxation (5 atoms, 648 k-points, 4 steps): 12 s on 4 vCPUs (Intel Xeon Platinum 8175M).", "r²SCAN DFPT electron–phonon coupling with its ground state, Boltzmann resistivity and Eliashberg equations (5 atoms, 486 k-points, 18-point q-mesh, 9,216-point fine k- and q-mesh): 18 min on 16 vCPUs (AMD EPYC).", "Together these used 4.9 vCPU-hours."]}}